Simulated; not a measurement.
{"formula": "ZrSe3", "space_group": "P2_1/m", "property": "the electronic and static permittivities, Born charges and optical vibrations at Γ", "method": {"name": "the dielectric response, starting from the crystal as relaxed in r²SCAN+D4", "program": "our DFT code", "run_in": "r²SCAN+D4", "as_run": ["Our DFT code calculated the response to a field by perturbation theory in r²SCAN, and the vibrations at Γ from displacements in r²SCAN+D4, for the relaxed crystal."], "by_quantity": ["birefringence: r²SCAN, of the electrons alone, at long wavelengths; in size", "electronic permittivity: r²SCAN", "refractive index: r²SCAN, of the electrons alone, at long wavelengths"], "in_general": "Perturbation theory gives the electronic permittivity and, except in most magnets, the Born charges. Where it can't take the ground state's functional, another stands in. Harmonic vibrations give the ions' part. Against measurements, r²SCAN's electronic permittivity was typically 5% off (HSE06's 2%), at worst 31% high or 66% low, and the top frequency 3%. Across 120 crystals, r²SCAN's static permittivity was typically 4% off below 20, and 21% above. Our DFT code gives the electrons' response and force constants. A repeat uses VASP. Our own scripts take slopes where runs give only forces or Berry phases, impose symmetry and sum rules, find the modes, and apply Gonze and Lee's formulas.", "caveats": ["In our tests r²SCAN's ε∞ was 7% above measurement in GaAs, but 29% in Cu₂O, whose band edge has d states."]}, "notes": ["Our DFT code calculated the response to a field by perturbation theory in r²SCAN, and the vibrations at Γ from displacements in r²SCAN+D4, for the relaxed crystal."], "caution": "Some of these results are doubtful; see the notes after them.", "structure": {"cell": {"a": 5.451, "b": 3.768, "c": 9.57, "beta": 97.51}, "sites": [["Zr", "2e", 0.2147, 0.25, 0.3447], ["Se", "2e", 0.0424, 0.25, 0.8247], ["Se", "2e", 0.6134, 0.25, 0.8294], ["Se", "2e", 0.7373, 0.25, 0.4463]], "relaxed_in": "r²SCAN+D4", "starting_structure": "a measured one from the Crystallography Open Database"}, "values": {"electronic_permittivity": "9.03 (in r²SCAN)", "static_permittivity": 12.2, "refractive_index": "3.004 (in r²SCAN)", "birefringence": "0.806 (in r²SCAN)", "lowest_optical_vibration_at_Γ_in_cm⁻¹": 47, "highest_vibration_at_Γ_without_the_longitudinal_shift_in_cm⁻¹": 304, "highest_vibration_at_Γ_with_the_longitudinal_shift_in_cm⁻¹": 307}, "notes_on_the_results": {"notes": ["Electronic permittivity ε∞, with the ions held: 10.14 along b, and from 6.15 to 10.79 in the plane of a and c, with a mean of 9.03. Well below the gap and above the vibrations, the mean gives a refractive index of 3.004, and the birefringence is 0.806. Light that passes straight through the layers has indices of 3.184 and 3.285, which differ by 0.101. In r²SCAN, whose gaps are usually too narrow, the least direct gap is only 0.98 eV, so the index and the figures that follow from it may be too large. In our tests r²SCAN's ε∞ was 7% above measurement in GaAs, but 29% in Cu₂O, whose band edge has d states.", "Born charges in e, as means over directions: Zr +3.36 (principal values +1.84, +2.60 and +5.64), Se1 −0.77 (principal values −1.55, −0.72 and −0.05), Se2 −0.71 (principal values −1.60, −0.62 and +0.10), Se3 −1.88 (principal values −2.49, −2.09 and −1.06).", "Static permittivity, with the ions free and the cell held: 17.3 along b, and from 6.60 to 12.9 in the plane of a and c, with a mean of 12.2. For a field straight across the layers it is 6.60. Of the 3.22 that the ions add to the mean, 2.33 comes from the vibration at 187 cm⁻¹ (kinetic energy 72% Zr and 28% Se), 0.35 from that at 220 cm⁻¹ (65% Zr and 35% Se) and 0.28 from that at 134 cm⁻¹ (100% Se). The polar vibrations' mean frequency, weighted by what each adds and taken over inverse squares, is 184 cm⁻¹. That leaves out those under 128 cm⁻¹, which together add only 0.08.", "Optical vibrations at Γ, without the longitudinal shift, run from 47 to 304 cm⁻¹, and number 21. The lowest one's kinetic energy is 96% Se, and the highest one's 88% Se and 12% Zr. With the field that a long polar wave brings, the highest frequency in any direction is 307 cm⁻¹, and that vibration's kinetic energy is 82% Se and 18% Zr."], "on_the_method": {"caveats": ["In r²SCAN, whose gaps are usually too narrow, the least direct gap is only 0.98 eV, so the index and the figures that follow from it may be too large."]}}, "run_times": {"this_calculation": ["Our DFT code, r²SCAN+D4 finite-difference Γ-point phonons with their ground state (8 atoms, 120 k-points): 2.1 min on 16 vCPUs (Intel Xeon).", "Our DFT code, r²SCAN DFPT permittivity and Born charges with their ground state (8 atoms, 120 k-points, 540-point k-mesh for the density and further k-points of its own for the field's response): 5.7 min on 16 vCPUs (Intel Xeon).", "Together these used 2.1 vCPU-hours."]}}